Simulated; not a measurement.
{"formula": "SrZnF4", "space_group": "I4_1/a", "property": "elastic stiffness", "method": {"name": "r²SCAN, from the stresses under strains of about 1% with the atoms relaxed, at 0 K", "program": "dft", "known_error": "In our tests of r²SCAN on semiconductors and insulators without moments, the bulk modulus was typically 6% from the measured one (167 crystals), and the shear modulus 4%, mostly too high (57)."}, "notes": ["The constants are the independent ones, in Voigt's notation, with x along a and y in the plane of a and b.", "The first three moduli are a polycrystal's, as Hill's means of Reuss's and Voigt's bounds, and they give the sound speeds and the Debye temperature. The hydrostatic bulk modulus is a single crystal's, in the limit of zero pressure. The minimum conductivity is Cahill's estimate of what vibrations alone would carry in the same solid fully disordered, at high temperature, and isn't the crystal's.", "An elastically stable crystal can still have unstable vibrations.", "The remaining notes are on the crystal's structure and ground state.", "The gap of a halide in r²SCAN is typically 25 to 35% too narrow, by our tests."], "structure": {"origin_choice": 2, "cell": {"a": 5.445, "c": 11.635}, "sites": [["Sr", "4a", 0, 0.25, 0.125], ["Zn", "4b", 0, 0.25, 0.625], ["F", "16f", 0.1638, -0.0036, 0.7103]], "relaxed_in": "r²SCAN", "starting_structure": "a measured one from the Crystallography Open Database"}, "values": {"bulk_modulus_GPa": 66.1, "shear_modulus_GPa": 20.0, "young_modulus_GPa": 54.4, "poisson_ratio": 0.36, "elastically_stable": true, "elastic_constants_GPa": {"C11": 101, "C12": 59.6, "C13": 45.4, "C33": 94.5, "C44": 22.5, "C66": 20.0, "C16": -13.0}, "density_g_per_cm3": 4.41, "hydrostatic_bulk_modulus_GPa": 65.7, "bulk_modulus_bounds_GPa": [65.7, 66.4], "shear_modulus_bounds_GPa": [17.2, 22.7], "universal_anisotropy_index": 1.6, "bulk_over_shear_modulus": 3.31, "young_moduli_along_x_y_z_GPa": [40.5, 40.5, 68.8], "linear_compressibilities_along_x_y_z_per_TPa": [4.44, 4.44, 6.31], "longitudinal_sound_speed_km_per_s": 4.59, "transverse_sound_speed_km_per_s": 2.13, "mean_sound_speed_km_per_s": 2.4, "debye_temperature_K": 294, "minimum_lattice_thermal_conductivity_W_per_m_K": 0.83}, "ground_state": {"method": "r²SCAN", "program": "dft", "energy_above_hull_meV_per_atom": 17, "magnetic_order": "none"}, "run_times": {"this_property": ["r²SCAN relaxation in a fixed cell for the elastic constants, 5 runs (12 atoms, 128 k-points): from 5 s to 13 s (both of those: 4 steps) on 16 vCPUs (AMD EPYC), summing to 52 s."]}}